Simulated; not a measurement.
{"formula": "La4Ni3Au", "space_group": "Pmm2", "property": "Bader charges", "method": {"name": "r²SCAN, with Bader's analysis of the density", "program": "our DFT code", "known_error": "In our tests on over 100 crystals, our DFT code's and VASP's mean charges of an element differed by 0.01 e in the median, and by about 0.3 e at most, in perchlorates, where our DFT code's match a calculation with all the electrons."}, "notes": ["Sites are numbered by element in the order of the structure's list, and are given only where an element's atoms differ by 0.05 e or more.", "A Bader charge is not an oxidation state: in a salt it's usually smaller, and in an alloy it also counts how the atoms share the space.", "Our own script averages the atoms' charges, and gives any maximum of the density on a bond between two like atoms of a non-metal or metalloid to those atoms.", "Electrons between the atoms, as in an electride, count as an atom's unless the density has a maximum there.", "The values leave out spin–orbit coupling."], "structure": {"cell": {"a": 3.966, "b": 4.622, "c": 10.488}, "sites": [["La", "1a", 0, 0, 0], ["La", "1b", 0, 0.5, 0.2922], ["La", "1c", 0.5, 0, 0.4956], ["La", "1d", 0.5, 0.5, 0.7551], ["Ni", "1a", 0, 0, 0.6992], ["Ni", "1b", 0, 0.5, 0.5612], ["Ni", "1c", 0.5, 0, 0.22], ["Au", "1d", 0.5, 0.5, 0.0623]], "relaxed_in": "r²SCAN", "starting_structure": "a calculated one from the Alexandria database"}, "values": {"mean_charges_e": {"La": 1.22, "Ni": -1.13, "Au": -1.5}, "charges_of_unlike_sites_e": {"La1": 1.36, "La2": 1.21, "La3": 1.11, "La4": 1.21, "Ni1": -1.17, "Ni2": -1.17, "Ni3": -1.05}, "mean_basin_volumes_Å3": {"La": 24.1, "Ni": 22.2, "Au": 29.5}}, "ground_state": {"method": "r²SCAN", "program": "our DFT code", "energy_above_hull_meV_per_atom": 22, "magnetic_order": "none"}, "run_times": {"this_property": ["Our DFT code, r²SCAN single point with Bader charges (8 atoms, 480 k-points): 74 s on 4 vCPUs (AMD EPYC)."]}}